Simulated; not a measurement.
{"formula": "NiFe3Cr2(PO4)6", "space_group": "P1", "property": "orbital make-up of the electronic states", "method": {"name": "r²SCAN+U (U = 2.4 eV on Ni, 2.5 eV on Fe and 1 eV on Cr), with Löwdin's projections of the states", "program": "our DFT code", "known_error": "In our tests on eleven compounds of Cr to Ni, VASP's U, which acts on other orbitals than our DFT code's, gave the d states 1 to 9 points more of the valence edge, in one made the lowest empty state another band's, and moved the d states' centre up by up to 0.4 eV and the anion's p down by up to 0.6 in the five where those were compared, while another choice of orbitals often changes a share by 10 to 60% of itself."}, "notes": ["Our DFT code projects the states on free atoms' orbitals, made orthogonal by Löwdin's method, and our own script averages over energy, so counts and shares are approximate.", "A shell's centre is the mean energy of the middle 80% of its filled states, over all its element's atoms, and its marks are the means around their 10% and 90% points. Its count includes its share of the bonds, so a formally empty shell has one too.", "What a shell has below the lowest energy that is counted, as in the 2s bands of N, O and F, is left out, so its count can be short.", "Energies are from the valence-band top, and states are counted down to −12 eV. A shell may have gaps between its marks, so its centre is a mean and needn't be a level. Weight in a distant band can pull a mark far out, and the centre too.", "The U lowers the filled states of the shell that it acts on and raises the empty ones, so these figures depend on its size.", "The shares of the highest filled and the lowest empty state are means over any states that are degenerate with them. Those within 0.3 eV can differ, since a flatter band nearby can outweigh that state.", "The rest of the states lies in shells that aren't named, such as most elements' outer s, or in no orbital, as between the atoms. Most metals' empty p shells aren't projected on, so their neighbours' counts and shares take in part of that weight.", "The remaining notes are on the crystal's structure and ground state.", "In our tests on oxides, the gap in r²SCAN with a U missed measured ones by 0.5 eV on average, and was about as often too wide as too narrow.", "r²SCAN+U can choose the wrong magnetic order, or give one to a crystal that really has none.", "With a U, an order of the d orbitals can distort a crystal far more than it really does."], "caution": "The crystal's structure or ground state is in some doubt; see the notes after the results.", "values": {"filled_shells": {"Ni 3d": {"electrons_per_atom": 8.0, "centre_eV": -3.34, "lower_mark_eV": -6.3, "upper_mark_eV": -0.9}, "Fe 3d": {"electrons_per_atom": 5.6, "centre_eV": -5.62, "lower_mark_eV": -7.7, "upper_mark_eV": -1.7}, "Cr 3d": {"electrons_per_atom": 4.0, "centre_eV": -2.45, "lower_mark_eV": -5.9, "upper_mark_eV": -0.6}, "P 3p": {"electrons_per_atom": 1.0, "centre_eV": -5.28, "lower_mark_eV": -7.2, "upper_mark_eV": -2.3}, "O 2p": {"electrons_per_atom": 5.1, "centre_eV": -3.08, "lower_mark_eV": -7.1, "upper_mark_eV": -0.5}}, "shares_within_0.3_eV_of_the_valence_band_top_percent": {"O 2p": 87, "Cr 3d": 5, "Ni 3d": 3, "Fe 3d": 3, "the rest": 2}, "shares_within_0.3_eV_of_the_conduction_band_bottom_percent": {"O 2p": 61, "Ni 3d": 32, "Cr 3d": 2, "Fe 3d": 1, "P 3p": 1, "the rest": 2}, "shares_of_the_highest_filled_state_percent": {"O 2p": 80, "Cr 3d": 9, "Ni 3d": 6, "Fe 3d": 2, "the rest": 2}, "shares_of_the_lowest_empty_state_percent": {"O 2p": 61, "Ni 3d": 34, "Cr 3d": 1, "Fe 3d": 1, "P 3p": 1, "the rest": 2}}, "structure": {"cell": {"a": 8.266, "b": 8.271, "c": 8.296, "alpha": 62.26, "beta": 61.85, "gamma": 62.2}, "sites": [["Ni", "1a", 0, 0, 0], ["Fe", "1a", 0.2949, 0.2883, 0.2871], ["Fe", "1a", 0.4998, 0.4954, 0.496], ["Fe", "1a", 0.8005, 0.788, 0.7826], ["Cr", "1a", 0.1471, 0.1436, 0.1387], ["Cr", "1a", 0.6493, 0.6413, 0.6407], ["P", "1a", 0.1028, 0.6962, 0.3884], ["P", "1a", 0.1954, 0.5934, 0.892], ["P", "1a", 0.3973, 0.0902, 0.6903], ["P", "1a", 0.6001, 0.8932, 0.1903], ["P", "1a", 0.698, 0.3924, 0.0875], ["P", "1a", 0.8991, 0.1924, 0.5931], ["O", "1a", 0.0446, 0.6255, 0.8164], ["O", "1a", 0.0533, 0.2074, 0.3863], ["O", "1a", 0.0823, 0.9003, 0.2373], ["O", "1a", 0.1438, 0.7488, 0.9689], ["O", "1a", 0.159, 0.5366, 0.3124], ["O", "1a", 0.2145, 0.387, 0.0444], ["O", "1a", 0.2443, 0.0757, 0.895], ["O", "1a", 0.2543, 0.6616, 0.4642], ["O", "1a", 0.3247, 0.1313, 0.5343], ["O", "1a", 0.3952, 0.0419, 0.2044], ["O", "1a", 0.4011, 0.5822, 0.736], ["O", "1a", 0.4705, 0.2487, 0.645], ["O", "1a", 0.5502, 0.3067, 0.1277], ["O", "1a", 0.5542, 0.8877, 0.703], ["O", "1a", 0.5941, 0.7369, 0.3909], ["O", "1a", 0.6398, 0.4723, 0.2444], ["O", "1a", 0.6568, 0.8174, 0.0318], ["O", "1a", 0.7084, 0.5476, 0.8857], ["O", "1a", 0.7425, 0.3971, 0.5751], ["O", "1a", 0.7505, 0.9744, 0.1571], ["O", "1a", 0.825, 0.0366, 0.6325], ["O", "1a", 0.8982, 0.7018, 0.5429], ["O", "1a", 0.9033, 0.2439, 0.0759], ["O", "1a", 0.9681, 0.1543, 0.7486]], "relaxed_in": "r²SCAN+U (U = 2.4 eV on Ni, 2.5 eV on Fe and 1 eV on Cr)", "starting_structure": "a calculated one from the Materials Project"}, "ground_state": {"method": "r²SCAN+U", "program": "our DFT code", "energy_above_hull_meV_per_atom": 75, "magnetic_order": "antiferromagnetic", "kind_of_order_is_decided_in_this_method": false}, "notes_on_the_results": {"notes": ["The remaining notes are on the crystal's structure and ground state.", "The crystal's relaxation began in space group R3 with 36 atoms in the primitive cell, and didn't keep that symmetry.", "The magnetic order is undecided, since the lowest states are too close to rank with confidence.", "Against the structure on which the magnetic orders were first compared, the lowest one's relaxation shifts atoms by up to 0.16 Å.", "The electrons with a U may settle in several states, and this is the lowest that a search found in this cell."]}, "run_times": {"this_property": ["Our DFT code, r²SCAN+U single point with density of states (72 atoms, 48 k-points, 245-point k-mesh for the density of states, spin-polarised): 45 min on 16 vCPUs (AMD EPYC)."]}}